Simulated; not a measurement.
{"formula": "La2CuGa4Al3", "space_group": "P-4m2", "property": "electric field gradients and quadrupole couplings", "method": {"name": "r²SCAN", "program": "dft", "known_error": "In our tests on 74 crystals, 83 quadrupole couplings of various elements lay typically 10% from the measured ones, and within 25% four times in five, though small ones can be far off."}, "notes": ["The gradients are for atoms at rest. Vzz is the tensor's principal value of largest size. A coupling is the size of eQVzz/h, for the isotope's tabulated quadrupole moment Q (Stone, IAEA, INDC(NDS)-0833, 2021). A site's number counts its element's sites in the structure's order."], "caution": "Some of these results are doubtful; see the notes after them.", "values": {"sites": {"La": {"Vzz_1e21_V_per_m2": 4.27, "asymmetry": 0.62, "isotope": "139La", "quadrupole_coupling_size_MHz": 21.3, "highest_NQR_line_MHz": 4.37}, "Cu": {"Vzz_1e21_V_per_m2": -2.51, "asymmetry": 0.0, "Vzz_axis": "along c", "isotope": "63Cu", "quadrupole_coupling_size_MHz": 13.3, "highest_NQR_line_MHz": 6.66}, "Ga1": {"Vzz_1e21_V_per_m2": -6.72, "asymmetry": 0.0, "isotope": "69Ga", "quadrupole_coupling_size_MHz": 27.8, "highest_NQR_line_MHz": 13.9}, "Ga2": {"Vzz_1e21_V_per_m2": -7.15, "asymmetry": 0.0, "isotope": "69Ga", "quadrupole_coupling_size_MHz": 29.5, "highest_NQR_line_MHz": 14.8}, "Ga3": {"Vzz_1e21_V_per_m2": 1.52, "asymmetry": 1.0, "isotope": "69Ga", "quadrupole_coupling_size_MHz": 6.28, "highest_NQR_line_MHz": 3.62}, "Al1": {"Vzz_1e21_V_per_m2": -1.6, "asymmetry": 0.0, "isotope": "27Al", "quadrupole_coupling_size_MHz": 5.67, "highest_NQR_line_MHz": 1.7}, "Al2": {"Vzz_1e21_V_per_m2": -0.44, "asymmetry": 0.51, "isotope": "27Al", "quadrupole_coupling_size_MHz": 1.55, "highest_NQR_line_MHz": 0.443}}}, "structure": {"cell": {"a": 4.338, "c": 10.575}, "sites": [["La", "2g", 0, 0.5, 0.2473], ["Cu", "1a", 0, 0, 0], ["Ga", "1c", 0.5, 0.5, 0.5], ["Ga", "1d", 0, 0, 0.5], ["Ga", "2g", 0, 0.5, 0.8715], ["Al", "1b", 0.5, 0.5, 0], ["Al", "2g", 0, 0.5, 0.6345]], "relaxed_in": "r²SCAN", "starting_structure": "a calculated one from the Alexandria database"}, "ground_state": {"method": "r²SCAN", "program": "dft", "energy_above_hull_meV_per_atom": 57, "magnetic_order": "none"}, "notes_on_the_results": {"notes": ["By Löwdin's projections, Cu's d orbitals hold 9.71 electrons, and dxy + dx²−y² − (dxz + dyz)/2 − dz² is 0.00, with z along the axis of Vzz. These counts move charge from anions to cations, so they compare only between sites with like neighbours, and to about 0.03 electron. A positive imbalance makes Vzz more positive, but uneven p orbitals, which aren't counted, often outweigh it.", "At La, Ga1, Ga2, Ga3, Al1 and Al2, a coarser mesh of k-points may change the gradient by up to a quarter, or by 0.04 × 10²¹ V/m² where it is small.", "Where the asymmetry is near 1, Vzz's sign and axis say little."]}, "run_times": {"this_property": ["r²SCAN single point with electric field gradients, 2 runs (10 atoms): 16 s (968 k-points) and 25 s (1,960 k-points) on 16 vCPUs (AMD EPYC).", "r²SCAN single point (10 atoms, 432 k-points): 34 s on 4 vCPUs (AMD EPYC).", "Together these used 13 vCPU-minutes."]}}